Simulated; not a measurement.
{"formula": "Ta3VW2", "space_group": "P4/mmm", "property": "magnetic moments under pressure", "method": {"name": "r²SCAN, from cells of slightly less and more volume with the shape and atoms relaxed, at 0 K", "program": "dft", "known_error": "In our tests of r²SCAN on three strongly magnetic metals, the net moment's fall with pressure was within 12% of the measured one in two of them, but three times too small in YFe₂, and in 29 crystals whose d ln m/d ln V was 1 or more, another meta-GGA found no magnetic order in half, and typically differed by a factor of two in the rest."}, "notes": ["The values leave out spin–orbit coupling.", "The remaining notes are on the crystal's structure and ground state.", "r²SCAN can give a metal moments that are too large, or that the real one lacks, and can choose the wrong order."], "caution": "Some of these results are doubtful; see the notes after them.", "structure": {"cell": {"a": 3.229, "c": 9.597}, "sites": [["Ta", "1a", 0, 0, 0], ["Ta", "2g", 0, 0, 0.3335], ["V", "1d", 0.5, 0.5, 0.5], ["W", "2h", 0.5, 0.5, 0.1697]], "relaxed_in": "r²SCAN", "starting_structure": "a calculated one from the Alexandria database"}, "values": {"log_moment_slope_with_log_volume": 5.57, "hydrostatic_bulk_modulus_GPa": 197}, "ground_state": {"method": "r²SCAN", "program": "dft", "energy_above_hull_meV_per_atom": 52, "magnetic_order": "antiferromagnetic"}, "notes_on_the_results": {"notes": ["With 2% less and more volume (steps of 0.02 in ln V), and the shape and atoms relaxed, in the same magnetic order, the pressure changes by +4.06 and −3.81 GPa, which is a bulk modulus of 197 GPa. Each 1% of volume changes a by 0.32% and c by 0.37%.", "The integral of the spin density's size, which is 0.38 μB per atom, changes by −12.07% when squeezed and by +10.20% when stretched, so d ln m/d ln V is 5.57.", "Its elastic constants didn't settle whether the structure is mechanically stable, and these results are for it with its symmetry kept."]}, "run_times": {"this_property": ["r²SCAN relaxation in a fixed cell, 5 runs (12 atoms, 512 k-points, spin-polarised): from 16 s (2 steps) to 71 s (4 steps) on 16 vCPUs, summing to 2.8 min."]}}